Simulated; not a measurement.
{"formula": "MgCdTe2", "space_group": "Pmc2_1", "property": "Raman spectrum", "method": {"name": "harmonic modes at Γ, from force constants by displacements in r²SCAN+rVV10, and Born charges and Raman tensors by perturbation theory in r²SCAN, with Placzek's formula for a powder's areas at 532 nm and 300 K, off resonance", "program": "The DFT code, with our own scripts for the modes, their symmetries and their areas", "known_error": "In our tests on 40 insulators, half of 110 measured Raman lines were met within 1.4%, and nine in ten within 7%; the line of largest area was the one that is measured strongest in 8 of 10 crystals (whose spectra we took from memory), and no efficiency was set against a measured one."}, "notes": ["Strongest means of largest area. Widths aren't calculated, and a narrow line may stand taller.", "Only a few kinds of bond are examined in naming a mode's motion, so it may also stretch others.", "The values leave out spin–orbit coupling.", "The remaining notes are on the crystal's structure and ground state.", "The gap in r²SCAN+rVV10 is typically 20 to 30% too narrow, by our tests.", "With spin–orbit coupling a gap in r²SCAN+rVV10 is usually too narrow, so it needn't be nearer the real one than the gap without."], "caution": "Some of these results are doubtful; see the notes after them.", "structure": {"cell": {"a": 4.588, "b": 7.908, "c": 7.498}, "sites": [["Mg", "2a", 0, 0.1665, 0], ["Cd", "2b", 0.5, 0.3332, 0.4986], ["Te", "2a", 0, 0.1639, 0.6283], ["Te", "2b", 0.5, 0.3293, 0.1211]], "relaxed_in": "r²SCAN+rVV10", "starting_structure": "a calculated one from the Alexandria database"}, "values": {"lines_allowed_by_symmetry": 21, "strongest_line_cm-1": 60, "strongest_line_percent_of_area": 55, "strongest_line_efficiency_1e-9_per_cm_per_sr": 250, "total_efficiency_1e-9_per_cm_per_sr": 450, "lines": [{"frequency_cm-1": 28, "symmetry": "A2", "area_percent_of_strongest": null, "kinetic_energy_and_motion": "Cd 53%, Te 47%"}, {"frequency_cm-1": 31, "symmetry": "A1", "area_percent_of_strongest": null, "kinetic_energy_and_motion": "Te 59%, Cd 36%"}, {"frequency_cm-1": 37, "symmetry": "A2", "area_percent_of_strongest": null, "kinetic_energy_and_motion": "Te 84%, Mg 16%"}, {"frequency_cm-1": 43, "symmetry": "B1", "area_percent_of_strongest": null, "kinetic_energy_and_motion": "Te 63%, Cd 26%"}, {"frequency_cm-1": 50, "symmetry": "B2", "area_percent_of_strongest": 16, "kinetic_energy_and_motion": "Te 56%, Cd 39%"}, {"frequency_cm-1": 60, "symmetry": "A1", "area_percent_of_strongest": 100, "kinetic_energy_and_motion": "Te 61%, Cd 27%"}, {"frequency_cm-1": 101, "symmetry": "B2", "area_percent_of_strongest": "<1", "kinetic_energy_and_motion": "Te 75%, Cd 23%"}, {"frequency_cm-1": 119, "symmetry": "B2", "area_percent_of_strongest": "<1", "kinetic_energy_and_motion": "Te 84%"}, {"frequency_cm-1": 122, "symmetry": "A1", "area_percent_of_strongest": 51, "kinetic_energy_and_motion": "Te 96%"}, {"frequency_cm-1": 134, "symmetry": "A1", "area_percent_of_strongest": 4, "kinetic_energy_and_motion": "Cd 64%, Te 35%; stretches Cd–Te"}, {"frequency_cm-1": 139, "symmetry": "A2", "area_percent_of_strongest": "<1", "kinetic_energy_and_motion": "Te 53%, Cd 47%; stretches Cd–Te"}, {"frequency_cm-1": 140, "symmetry": "B1", "area_percent_of_strongest": "<1", "kinetic_energy_and_motion": "Te 55%, Cd 45%; stretches Cd–Te"}, {"frequency_cm-1": 142, "symmetry": "B2", "area_percent_of_strongest": "<1", "kinetic_energy_and_motion": "Cd 52%, Te 48%; stretches Cd–Te"}, {"frequency_cm-1": 146, "symmetry": "B2", "area_percent_of_strongest": 3, "kinetic_energy_and_motion": "Te 57%, Cd 43%; stretches Cd–Te"}, {"frequency_cm-1": 146, "symmetry": "A1", "area_percent_of_strongest": 2, "kinetic_energy_and_motion": "Te 60%, Cd 39%; stretches Cd–Te"}, {"frequency_cm-1": 241, "symmetry": "A1", "area_percent_of_strongest": 2, "kinetic_energy_and_motion": "Mg 83%, Te 17%; stretches Mg–Te"}, {"frequency_cm-1": 245, "symmetry": "B1", "area_percent_of_strongest": "<1", "kinetic_energy_and_motion": "Mg 83%, Te 17%; stretches Mg–Te"}, {"frequency_cm-1": 246, "symmetry": "A2", "area_percent_of_strongest": "<1", "kinetic_energy_and_motion": "Mg 84%, Te 16%; stretches Mg–Te"}, {"frequency_cm-1": 250, "symmetry": "A1", "area_percent_of_strongest": 1, "kinetic_energy_and_motion": "Mg 93%; stretches Mg–Te"}, {"frequency_cm-1": 253, "symmetry": "B2", "area_percent_of_strongest": "<1", "kinetic_energy_and_motion": "Mg 90%; stretches Mg–Te"}, {"frequency_cm-1": 259, "symmetry": "B2", "area_percent_of_strongest": "<1", "kinetic_energy_and_motion": "Mg 92%; stretches Mg–Te"}], "optical_modes_by_where_symmetry_allows_them": {"Raman": "4A2", "Raman and infrared": "7A1 + 3B1 + 7B2"}, "mean_electronic_permittivity": 5.97}, "ground_state": {"method": "r²SCAN+rVV10", "program": "dft", "energy_above_hull_meV_per_atom": 4, "magnetic_order": "none"}, "notes_on_the_results": {"notes": ["Its lines under 50 cm⁻¹ aren't counted among the strongest, in the shares or in the efficiencies. They lie close to the laser's own line, and their areas go nearly as the inverse square of an unsure frequency. As calculated, and in percent of the strongest line above 50 cm⁻¹, those areas are 76 at 28, 1 at 31, 67 at 37 and 40 at 43 cm⁻¹.", "In the vibration at 60 cm⁻¹, with the largest move of an atom taken as 0.1 Å, the first-order changes of length include −0.03 to +0.03 Å for Cd–Te (2.82 to 2.83 Å long).", "With a least direct gap of only 2.07 eV in r²SCAN+rVV10, the Raman strengths are rough, and in our test a gap of 1.2 eV gave ZnO the wrong strongest line. They grow fast as a gap narrows, so any error in the gap shows in them, and a laser of 2.33 eV that is near the real gap, or above it, gives other strengths, by resonance.", "Polar modes are given at their transverse frequencies, with only the Raman area that is scattered within about 15 cm⁻¹ of those. Their longitudinal and oblique waves scatter at other frequencies, up to 280 cm⁻¹, and are left out of the lines, the total and the shares.", "A separate calculation of its harmonic spectrum, by frozen waves, found no imaginary mode at its own wavevectors."]}, "run_times": {"this_property": ["r²SCAN+rVV10 finite-difference Γ-point phonons with their ground state (8 atoms, 54 k-points): 47 s on 16 vCPUs (AMD EPYC).", "r²SCAN DFPT permittivity and Born charges with their ground state (8 atoms, 54 k-points, 128-point k-mesh for the density and further k-points of its own for the field's response): 57 s on 16 vCPUs (AMD EPYC).", "r²SCAN DFPT Raman tensors and χ⁽²⁾ with their ground state (8 atoms, 45 k-points, 588-point k-mesh for the density and further k-points of its own for the field's response): 6.3 min on 16 vCPUs (AMD EPYC).", "Together these used 2.2 vCPU-hours."]}}